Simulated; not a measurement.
{"material": "amorphous Si₈₇Mg₁₃ oxynitride with 80% N", "family": "silicate glasses and oxynitrides", "design": {"base": "Si", "second": "Mg", "second_percent": 13, "third": null, "third_percent": 0, "fourth": null, "fourth_percent": 0, "nitrogen": 80}, "nominal_atomic_percent": {"Mg": 5.57, "N": 45.75, "O": 11.44, "Si": 37.25}, "method": "One cell of this glass, which learned potentials quenched from the melt and DFT then relaxed. One cell's values scatter about the glass's. Springs kept the hot anions from pairing. So fast a quench leaves more disorder than a real glass has, and the composition may really crystallise or unmix. VASP then calculated the cells in r²SCAN+rVV10 at one k-point, without spin. A cell counts as relaxed if no force is over 0.15 eV/Å. A learned potential proposes how the ions follow a strain or a field, and directions in which it slides are pinned. That can leave one cell's modulus a fifth too high. The moduli are Voigt's averages, an upper bound. Neighbours are counted within 1.32 times the cation's usual distance to its three nearest anions, and their means are over the cations. The mean bond length averages each kind of bond's median. The formation energy is from the elements' crystals and molecules, whose runs had their own cutoff and k-meshes, with no correction. The electrons' responses are plain r²SCAN's. The spectrum is of independent electrons on a finer mesh, with the empty bands raised by HSE06's shift. Tauc's line is fitted where α is 30,000 to 200,000 per cm, and no gap is given where it ends well below the cells' lowest transitions. The index is at 633 nm, from ε∞ in a finite field, with that spectrum's dispersion.", "check_against_measurements": {"summary": "Against measurements on dense films and bulk glasses of oxides and oxynitrides, this method's mean error, and its root-mean-square error in a change, were: density 1% low and 5% (45 cases); Young's modulus 18% low and 21% (29 cases); index 1% high and 3% (34 cases); dielectric constant κ 3% low and 37% (76 cases); Tauc gap 13% low and 23% (31 cases, and 1 with no value). Over amorphous materials of all sorts, they were 1% high and 2% for 50 bond lengths, and 1% high and 13% for 53 coordination numbers. No formation energy or thermal conductivity was compared.", "properties": {"density": {"bar": "met", "least_change_taken_as_resolved": "12%"}, "Young's modulus": {"bar": "missed, with an error in a change of 21% (23% among films), against a bar of 11% and 64% for predicting no change", "least_change_taken_as_resolved": "26%"}, "refractive index": {"bar": "missed, with an error in a change of 4.1% among films, against a bar of 3.5% and 19% for predicting no change", "least_change_taken_as_resolved": "7%"}, "dielectric constant κ": {"bar": "missed, with an error in a change of 37% (45% among films), against a bar of 15% and 90% for predicting no change", "least_change_taken_as_resolved": "45%"}, "Tauc gap": {"bar": "missed, with an error in a change of 23%, against a bar of 9% and 39% for predicting no change", "least_change_taken_as_resolved": "26%"}, "mean bond length": {"bar": "missed, with an error in a change of 2.7% among films, against a bar of 2% and 22% for predicting no change", "least_change_taken_as_resolved": "4%"}, "mean coordination number": {"bar": "missed, with an error in a change of 13% (15% among films), against a bar of 10% and 69% for predicting no change", "least_change_taken_as_resolved": "17%"}}}, "atoms_in_the_cell": {"Mg": 5, "N": 46, "O": 12, "Si": 38}, "density_g_per_cm3": 3.072, "youngs_modulus_gpa": 234.459, "mean_coordination": 4.163, "mean_bond_length_angstrom": 1.797, "formation_energy_ev_per_atom": -1.439, "bulk_modulus_gpa": 158.583, "shear_modulus_gpa": 93.515, "failures": [], "structure_from_the_learned_potential": {"cubic_cell_side_angstrom": 10.318, "positions_angstrom": {"Mg": [[1.731, 1.47, 4.236], [8.455, 6.295, 10.247], [0.344, 1.583, 8.041], [4.132, 2.095, 2.636], [4.973, 6.783, 4.779]], "N": [[3.532, 0.252, 3.831], [6.67, 6.856, 8.369], [6.604, 2.371, 10.187], [9.509, 10.256, 7.46], [2.273, 8.619, 7.841], [2.419, 5.47, 7.356], [4.349, 0.306, 6.495], [4.475, 2.017, 8.628], [4.899, 5.452, 2.799], [2.197, 0.719, 7.831], [4.978, 2.474, 4.561], [2.563, 5.93, 2.295], [8.742, 3.833, 6.254], [2.254, 5.816, 9.875], [5.998, 9.238, 1.283], [8.768, 6.68, 6.204], [2.947, 9.82, 0.265], [4.947, 4.741, 9.268], [1.244, 1.653, 1.354], [6.973, 7.904, 4.067], [8.567, 10.288, 4.842], [3.542, 8.273, 5.616], [1.034, 4.101, 1.12], [7.511, 1.112, 2.235], [5.98, 4.352, 6.471], [10.3, 6.784, 1.089], [3.837, 2.9, 0.811], [5.166, 9.461, 8.905], [10.274, 5.065, 8.08], [1.122, 7.118, 6.064], [4.236, 6.993, 7.866], [0.551, 9.92, 9.775], [7.5, 5.258, 4.149], [3.638, 5.061, 4.974], [1.867, 3.116, 9.018], [4.325, 7.297, 0.387], [8.173, 0.18, 9.878], [6.801, 8.643, 6.706], [7.709, 4.683, 8.867], [3.084, 3.069, 6.44], [0.312, 1.841, 5.844], [0.711, 4.623, 5.386], [7.14, 6.408, 1.623], [1.118, 9.753, 5.386], [8.405, 8.773, 1.731], [9.746, 7.554, 3.826]], "O": [[4.34, 7.978, 3.041], [7.561, 2.588, 4.511], [6.602, 3.666, 2.14], [8.939, 7.997, 8.744], [6.743, 1.157, 7.721], [1.921, 8.138, 3.551], [6.218, 0.173, 4.509], [8.986, 3.029, 1.142], [8.996, 2.455, 8.597], [2.665, 3.254, 3.321], [0.536, 9.466, 2.101], [10.139, 2.857, 3.522]], "Si": [[8.321, 6.791, 4.501], [7.45, 2.585, 1.341], [0.044, 5.877, 6.473], [7.538, 10.078, 1.1], [4.689, 0.877, 4.949], [7.184, 9.25, 5.162], [4.597, 9.039, 0.211], [7.961, 7.53, 7.461], [2.67, 9.754, 6.583], [5.549, 8.086, 7.9], [2.703, 7.213, 6.945], [6.262, 5.155, 8.195], [9.972, 0.252, 5.905], [10.046, 3.249, 5.207], [7.325, 4.004, 5.374], [2.09, 9.745, 9.025], [3.314, 4.739, 3.286], [0.809, 8.119, 4.749], [9.923, 8.064, 2.123], [8.896, 4.028, 7.977], [6.585, 5.203, 2.633], [4.98, 3.08, 9.887], [9.392, 9.602, 8.957], [3.905, 6.168, 9.409], [1.56, 4.839, 8.66], [0.107, 2.92, 1.895], [3.295, 8.855, 3.998], [6.957, 7.98, 2.182], [1.347, 5.792, 1.077], [5.197, 0.626, 7.963], [7.609, 1.1, 3.942], [2.315, 4.548, 5.968], [2.952, 2.25, 7.933], [2.177, 2.94, 0.481], [7.627, 1.568, 9.027], [1.32, 10.286, 0.961], [4.042, 6.726, 1.972], [4.564, 3.649, 5.683]]}}, "structure_relaxed_by_dft": {"cubic_cell_side_angstrom": 10.306, "positions_angstrom": {"Mg": [[1.77, 1.491, 4.3], [8.434, 6.298, 10.242], [0.344, 1.578, 8.029], [4.11, 2.071, 2.624], [4.958, 6.777, 4.766]], "N": [[3.528, 0.253, 3.818], [6.662, 6.846, 8.363], [6.591, 2.357, 10.172], [9.501, 10.233, 7.449], [2.265, 8.602, 7.834], [2.417, 5.461, 7.343], [4.339, 0.299, 6.475], [4.468, 2.019, 8.611], [4.89, 5.441, 2.796], [2.192, 0.717, 7.815], [4.989, 2.471, 4.549], [2.562, 5.921, 2.287], [8.739, 3.859, 6.253], [2.247, 5.818, 9.864], [5.989, 9.234, 1.277], [8.756, 6.686, 6.196], [2.939, 9.814, 0.272], [4.939, 4.734, 9.26], [1.237, 1.659, 1.338], [6.958, 7.89, 4.067], [8.564, 10.27, 4.835], [3.544, 8.259, 5.606], [1.033, 4.103, 1.115], [7.51, 1.113, 2.23], [5.973, 4.336, 6.475], [10.283, 6.785, 1.088], [3.832, 2.897, 0.812], [5.15, 9.455, 8.891], [10.264, 5.055, 8.066], [1.114, 7.105, 6.061], [4.228, 6.982, 7.85], [0.55, 9.897, 9.773], [7.492, 5.245, 4.148], [3.641, 5.052, 4.969], [1.863, 3.117, 9.0], [4.318, 7.295, 0.381], [8.162, 0.175, 9.86], [6.793, 8.638, 6.703], [7.699, 4.671, 8.877], [3.072, 3.057, 6.42], [0.304, 1.842, 5.833], [0.711, 4.615, 5.371], [7.127, 6.406, 1.628], [1.133, 9.745, 5.386], [8.392, 8.77, 1.741], [9.735, 7.546, 3.825]], "O": [[4.348, 7.967, 3.033], [7.572, 2.576, 4.521], [6.602, 3.663, 2.139], [8.932, 7.976, 8.747], [6.736, 1.153, 7.695], [1.926, 8.12, 3.551], [6.214, 0.168, 4.496], [8.975, 3.031, 1.129], [8.985, 2.447, 8.576], [2.661, 3.239, 3.328], [0.535, 9.465, 2.114], [10.107, 2.873, 3.509]], "Si": [[8.308, 6.776, 4.494], [7.441, 2.582, 1.333], [0.034, 5.86, 6.46], [7.53, 10.069, 1.095], [4.693, 0.873, 4.932], [7.183, 9.234, 5.159], [4.586, 9.036, 0.212], [7.95, 7.522, 7.458], [2.664, 9.739, 6.574], [5.538, 8.075, 7.893], [2.693, 7.199, 6.941], [6.256, 5.145, 8.196], [9.965, 0.252, 5.897], [10.024, 3.249, 5.192], [7.318, 3.995, 5.375], [2.084, 9.731, 9.013], [3.311, 4.731, 3.28], [0.809, 8.108, 4.747], [9.909, 8.064, 2.126], [8.884, 4.026, 7.976], [6.575, 5.197, 2.633], [4.975, 3.074, 9.873], [9.384, 9.585, 8.948], [3.899, 6.16, 9.392], [1.557, 4.842, 8.653], [0.106, 2.923, 1.888], [3.301, 8.842, 3.989], [6.944, 7.976, 2.184], [1.341, 5.794, 1.073], [5.186, 0.626, 7.947], [7.614, 1.097, 3.932], [2.311, 4.541, 5.952], [2.947, 2.249, 7.92], [2.173, 2.942, 0.474], [7.616, 1.56, 9.009], [1.317, 10.277, 0.966], [4.04, 6.714, 1.961], [4.56, 3.639, 5.674]]}}, "run_times": ["melt and quench on the learned potential PET-MAD-S 1.6 (with VASP's single points, to correct its pressure), 6 runs (100 to 101 atoms): 4,822 to 6,748 s each on 4 vCPUs (AMD EPYC).", "r²SCAN+rVV10 relaxation in VASP, 6 runs (100 to 101 atoms): 188 to 698 s each on 16 vCPUs (AMD EPYC, Intel Xeon).", "r²SCAN response to a field in VASP, 4 runs (100 to 101 atoms): 455 to 772 s each on 16 vCPUs (AMD EPYC, Intel Xeon).", "r²SCAN+rVV10 force constants in VASP, 4 runs (100 to 101 atoms): 372 to 515 s each on 16 vCPUs (AMD EPYC).", "r²SCAN+rVV10 elastic constants in VASP, 6 runs (100 to 101 atoms): 431 to 988 s each on 16 vCPUs (AMD EPYC, Intel Xeon).", "HSE06 levels in VASP, 4 runs (100 to 101 atoms): 69 to 110 s each on 16 vCPUs (AMD EPYC, Intel Xeon).", "r²SCAN optical spectrum in VASP, 4 runs (100 to 101 atoms): 325 to 506 s each on 16 vCPUs (AMD EPYC)."]}